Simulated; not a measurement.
{"material": "amorphous Co₆₃Ti₁₄Ta₁₂B₁₁", "nominal_atomic_percent": {"B": 11.0, "Co": 63.0, "Ta": 12.0, "Ti": 14.0}, "how_its_cells_were_made": "The learned potential PET-OMat-S 1.0 cooled 4 melts of about 100 atoms (starting temperature 3800 to 4500 K) at 100 to 120 K/ps, with its pressure corrected to DFT's, to 45% of their starting temperature, and then to 300 K in a few ps. VASP, in r²SCAN at one k-point, with collinear spin from a ferromagnetic start, then relaxed each glass's atoms and volume at 0 K. So fast a quench leaves more disorder than a real glass has, and the composition may really crystallise or unmix.", "cell": "Number 2 of 4. One cell's values scatter about the glass's.", "atoms_in_the_cell": {"B": 11, "Co": 63, "Ta": 12, "Ti": 14}, "structure": {"method": "A learned potential's quench, relaxed in r²SCAN by VASP.", "cubic_cell_side_angstrom": 10.551, "positions_angstrom": {"B": [[1.33, 7.07, 2.41], [8.32, 9.95, 5.21], [8.26, 3.25, 2.24], [1.65, 1.77, 10.51], [8.9, 8.73, 7.69], [4.95, 2.89, 0.23], [7.81, 6.52, 4.09], [4.45, 0.17, 4.55], [9.41, 0.69, 4.51], [0.42, 9.04, 9.53], [9.62, 5.56, 9.47]], "Co": [[9.48, 7.69, 9.4], [3.17, 8.15, 2.05], [6.03, 4.67, 0.0], [1.94, 8.13, 4.19], [6.5, 2.75, 1.52], [6.55, 2.77, 9.43], [9.82, 6.28, 7.23], [0.44, 4.52, 5.19], [1.58, 1.24, 2.01], [9.43, 10.23, 8.92], [7.42, 7.74, 0.85], [6.11, 8.02, 2.81], [8.57, 3.85, 10.52], [3.33, 1.56, 7.23], [7.76, 5.66, 5.85], [0.88, 4.88, 2.63], [3.15, 1.62, 5.03], [2.75, 8.48, 7.68], [5.57, 1.55, 5.83], [1.54, 6.85, 6.28], [1.95, 3.0, 8.76], [7.57, 1.36, 3.11], [5.6, 6.0, 4.08], [3.69, 1.86, 9.71], [9.06, 4.95, 3.31], [8.81, 7.99, 5.81], [3.95, 1.78, 1.67], [2.37, 3.4, 1.04], [7.55, 7.25, 7.8], [1.13, 8.1, 0.49], [4.03, 10.05, 8.9], [4.86, 6.52, 1.37], [5.01, 10.24, 2.44], [0.62, 4.49, 10.35], [5.61, 0.7, 0.19], [9.84, 0.01, 6.58], [2.31, 5.94, 1.05], [4.49, 3.45, 7.82], [5.2, 8.23, 7.88], [9.26, 9.16, 0.72], [7.17, 10.06, 1.65], [6.45, 10.25, 4.39], [5.66, 6.83, 9.64], [8.98, 3.74, 6.01], [0.87, 0.88, 4.18], [7.93, 1.46, 5.61], [7.34, 9.89, 7.05], [10.35, 2.09, 9.48], [9.62, 2.67, 3.92], [3.51, 6.24, 7.93], [6.72, 3.33, 6.89], [3.89, 7.22, 5.88], [4.34, 8.66, 4.16], [7.76, 6.08, 9.96], [2.87, 10.4, 3.28], [10.33, 9.36, 4.67], [0.37, 0.13, 0.3], [5.15, 1.9, 3.57], [9.62, 0.49, 2.46], [0.39, 8.59, 7.52], [4.66, 9.92, 6.41], [8.07, 4.69, 8.16], [5.29, 8.87, 0.55]], "Ta": [[9.98, 6.38, 1.15], [3.59, 4.74, 9.83], [10.38, 6.76, 4.33], [6.42, 7.98, 5.51], [10.4, 2.82, 1.46], [4.58, 3.92, 5.2], [2.15, 9.91, 5.77], [4.53, 4.21, 2.24], [2.97, 10.3, 0.61], [2.96, 6.01, 3.78], [3.39, 7.7, 10.02], [1.54, 0.33, 8.54]], "Ti": [[5.75, 5.62, 7.4], [0.57, 2.01, 6.2], [8.3, 1.17, 0.24], [10.42, 4.03, 8.01], [0.73, 9.3, 2.48], [8.49, 1.83, 7.97], [1.14, 6.47, 8.95], [7.18, 9.16, 9.44], [8.45, 8.66, 3.19], [2.08, 3.14, 3.72], [7.19, 5.49, 2.0], [7.09, 3.61, 4.25], [2.37, 4.41, 6.67], [5.74, 0.95, 8.17]]}}, "density": {"method": "The volume that VASP's r²SCAN gave after the learned potential's quench.", "known_error": "Against 31 measured amorphous metals it was 3% high on average, and its root-mean-square error in a change was 9%.", "g_per_cm3": 9.43}}